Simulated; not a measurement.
{"subject": "Diffusion of one Pt adatom on Cu(110) under 3% of biaxial compression", "series": ["Adatoms on Cu(110) under 3% of biaxial compression, in which the adatom changes", "Pt adatoms on Cu(110), under strain, in which the biaxial strain changes"], "substrate": "The cell has Cu₈₄ and one adatom, in 9.77 × 10.36 Å at 90°, and is 23.1 Å high. It was cut from the fcc crystal (a = 3.561 Å in r²SCAN+rVV10), with close-packed rows along x, and its lowest 36 atoms are held. The clean slab was relaxed in each semilocal method, also from one random shake, which found nothing lower by over 0.02 eV. No other reconstruction was tried, whatever the real face does.", "method": {"r²SCAN+rVV10": "Plane-wave PAW in the DFT code, with a cutoff of 570 eV (the middle of a smooth one), 3 × 3 k-points centred on Γ, Gaussian smearing of 0.15 eV extrapolated to zero, and a dipole correction. Sites and saddles were run without spin, unless a test of each found a lower magnetic state. Each site and saddle is converged to 0.03 eV/Å on DFT's own forces, and each saddle's DFT curvature along its path is negative or nearly zero, unless a doubt says otherwise. Forces had an SCF tolerance of 1e-6 eV an atom, which is looser than the default. Each energy had the default, and the program's search for lower electronic states.", "PBEsol": "Converged in the same way at its own lattice constant (+0.1%), with a cutoff of 420 eV. Its points began at r²SCAN+rVV10's, and it had no search of its own for other sites or paths.", "RPBE": "Converged in the same way at its own lattice constant (+3.2%), with a cutoff of 420 eV. Its points began at r²SCAN+rVV10's, and it had no search of its own for other sites or paths.", "search": "The learned potential PET-MAD-S v1.6.0, corrected to this case's 19 r²SCAN+rVV10 points, proposed the structures. From 6 unlike places it found 1 site and traced 2 paths between sites, and 2 exchanges with one surface atom, of which DFT followed the lowest if it came within about 0.6 eV of the hops. Every energy here is DFT's, but which sites a saddle joins, and the stability of each point in other directions, rest on that corrected potential.", "left_out": "The energies have no zero-point or thermal part, and no spin–orbit coupling. The cell is neutral, and the surface has no defects but those named."}, "known_errors": ["No measurement on a strained, capped, alloyed or partly covered metal was compared. Against 87 measured barriers on flat faces, mostly of metals, r²SCAN+rVV10's median error is 26% (0.08 eV), more often too high than too low, which misses our mark of 20%. Between cases that share an adatom or a substrate and differ by over 0.1 eV, it has the right order in 169 of 186 pairs, with a mean error of 47% of the mean difference. The measurements have errors too, and those of different laboratories sometimes differ severalfold. On the 67 that all three have, the median errors are 25% in r²SCAN+rVV10, 26% in PBEsol and 19% in RPBE.", "Against 26 measured adsorption energies of metal atoms, nearly all on metals, r²SCAN+rVV10's median error is 26% (0.53 eV; always guessing the measured median gives 15%), and it binds too strongly in 21. That misses our mark of 10%.", "A harder search from other starts, begun on another potential, was made for 24 random cases of this sort. It changed none of 31 barriers by over 0.03 eV, and 2 more had a value in only one of the searches. Rearranged structures are only met by chance, and it met one over 0.1 eV below the usual search's lowest in 1 of those cases. In one its lowest site was 1.6 eV (20%) higher.", "In 15 random cases on flat metals, two more layers with a finer k-mesh and more vacuum changed barriers by a mean of 0.01 eV (2% of their mean size) and at most 0.03 eV, and adsorption energies by a mean of 0.04 eV (1% or less of their mean size) and at most 0.14 eV. In 1 case the larger cell gave no barrier. In one more the two cells' lowest sites were unlike structures, 2.8 eV apart.", "In 11 random cases on flat metals, a wider cell changed barriers by a mean of 0.01 eV (3% of their mean size) and at most 0.07 eV, and adsorption energies by a mean of 0.04 eV (1% of their mean size) and at most 0.11 eV. In one more the two cells' lowest sites were unlike structures, 1.1 eV apart."], "meanings": "An adsorption energy is from the clean slab and the free atom, and is negative where the atom binds. A barrier for hopping is the highest saddle on the lowest route that was found from the adatom's lowest site to a copy of it, less that site's energy. A structure counts as rearranged, and not as a site, if an atom of the slab has left its place, or if the adatom lies over 2 Å below where it would touch the slab from above (by covalent radii). In an exchange the adatom takes a surface atom's place, and that atom becomes the adatom. Its barrier also counts from the lowest site.", "doubts": ["Some of these results are doubtful; see the notes after them."], "energies_eV": {"barrier for hopping, in the easiest direction": {"r²SCAN+rVV10": 0.479, "PBEsol": 0.487, "RPBE": 0.439}, "barrier for hopping, in any other direction": {"r²SCAN+rVV10": 2.048, "PBEsol": 2.06, "RPBE": 1.692}, "barrier for exchange with a surface atom": {"r²SCAN+rVV10": 0.167, "PBEsol": 0.172, "RPBE": 0.158}, "adsorption energy": {"r²SCAN+rVV10": -5.856, "PBEsol": -6.051, "RPBE": -4.763}, "adsorption energy in the rearranged structure": {"r²SCAN+rVV10": -5.936}}, "agreement_between_methods": ["The barrier for hopping spans 0.048 eV among these 3 methods, or 10% of their mean size.", "The adsorption energy spans 1.288 eV among these 3 methods, or 23% of their mean size.", "Of the easiest hop and exchange, exchange is lower in r²SCAN+rVV10, PBEsol and RPBE.", "They agree on the sign of each energy that more than one of them gives."], "rates_per_second": {"about": "At 25, 100, 250 and 400 °C, for crossing one copy of that saddle from the site that its barrier counts from, by transition-state theory with no tunnelling or recrossing. Every method takes r²SCAN+rVV10's prefactors, which treat the adatom alone, on a held slab, as a quantum harmonic oscillator. The prefactors haven't been checked against measurements, and an error of 0.1 eV in a barrier changes a rate 49-fold at 25 °C and 5.6-fold at 400 °C.", "hopping, in the easiest direction": {"prefactor": "1.9e12, 1.9e12, 1.9e12, 1.9e12 (from vibrations of 2.2, 3.4 and 3.7 THz at the site, and 3.6 and 4.0 THz across the saddle)", "r²SCAN+rVV10": "1.5e4, 6.5e5, 4.7e7, 5.0e8", "PBEsol": "1.1e4, 5.1e5, 3.9e7, 4.3e8", "RPBE": "7.3e4, 2.3e6, 1.1e8, 9.9e8", "fastest_over_slowest": "6.5, 4.4, 2.9, 2.3"}, "hopping, in any other direction": {"prefactor": "2.5e12, 2.5e12, 2.5e12, 2.5e12 (from vibrations of 2.2, 3.4 and 3.7 THz at the site, and 2.6 and 4.3 THz across the saddle)", "r²SCAN+rVV10": "6.1e-23, 5.5e-16, 4.7e-8, 1.2e-3", "PBEsol": "3.8e-23, 3.8e-16, 3.6e-8, 9.5e-4", "RPBE": "6.3e-17, 3.5e-11, 1.3e-4, 5.4e-1", "fastest_over_slowest": "1.7e6, 9.3e4, 3.5e3, 5.7e2"}, "exchange with a surface atom": {"prefactor": "1.9e12, 1.9e12, 1.9e12, 1.9e12 (assumed to be that for hopping in the easiest direction, so these rates may be tenfold off or more)", "note": "The barrier is under 3 kT from 400 °C in r²SCAN+rVV10, PBEsol and RPBE. The motion is then no longer by separate hops, and the rate is only a scale.", "r²SCAN+rVV10": "2.9e9, 1.1e10, 4.7e10, 1.1e11", "PBEsol": "2.4e9, 9.1e9, 4.2e10, 9.9e10", "RPBE": "4.1e9, 1.4e10, 5.8e10, 1.3e11", "fastest_over_slowest": "1.7, 1.5, 1.4, 1.3"}}, "routes_in_r²SCAN+rVV10": {"barrier for hopping, in the easiest direction": "The route runs along the close-packed rows. On the corrected potential the route has 1 move, of 2.4 Å, and advances by (2.4, 0.0) Å.", "barrier for hopping, in any other direction": "The route runs across the close-packed rows. On the corrected potential the route has 1 move, of 3.5 Å, and advances by (0.0, 3.5) Å.", "barrier for exchange with a surface atom": "On the corrected potential the Cu atom that is pushed out ends 4.3 Å from where the adatom was, across the close-packed rows."}, "sites_and_saddles_in_r²SCAN+rVV10": {"lowest site": {"place": "a hollow of the trough", "nearest_neighbours_A": "4 Cu at 2.49, 1 Cu at 2.50", "height_over_the_clean_slab's_outermost_atom_A": 1.27, "most_displaced_atom_of_the_slab": "Cu, by 0.09 Å", "adatom's_Bader_charge_e": -0.59, "adatom's_Hirshfeld_moment_muB": 0.0, "change_in_the_work_function_eV": 0.14, "atoms_around_the_adatom_A": "Pt 0.00 0.00 0.00; Cu -1.23 -1.79 -1.21; Cu -1.24 1.79 -1.21; Cu 1.24 1.78 -1.21; Cu 1.24 -1.79 -1.21; Cu 0.00 0.00 -2.50; Cu -2.44 0.00 -2.44; Cu 2.45 0.00 -2.44"}, "saddle of the hop in the easiest direction": {"energy_over_the_lowest_site_eV": 0.479, "place": "a long bridge, in the trough", "nearest_neighbours_A": "2 Cu at 2.38, 2 Cu at 2.57", "height_over_the_clean_slab's_outermost_atom_A": 1.16, "most_displaced_atom_of_the_slab": "Cu, by 0.37 Å", "adatom's_Bader_charge_e": -0.59, "adatom's_Hirshfeld_moment_muB": 0.0, "change_in_the_work_function_eV": 0.13, "adatom's_rough_share_of_the_motion_along_the_path": 0.81, "atoms_around_the_adatom_A": "Pt 0.00 0.00 0.00; Cu 0.00 2.09 -1.12; Cu 0.00 -2.09 -1.12; Cu -1.19 0.00 -2.28; Cu 1.19 0.00 -2.28; Cu 2.39 -1.73 -1.07; Cu -2.39 -1.73 -1.07; Cu -2.39 1.73 -1.07; Cu 2.40 1.73 -1.07; Cu 0.00 -1.73 -3.66; Cu 0.00 1.73 -3.66"}, "saddle of the hop in another direction": {"energy_over_the_lowest_site_eV": 2.048, "place": "a short bridge, on a row", "nearest_neighbours_A": "2 Cu at 2.34", "height_over_the_clean_slab's_outermost_atom_A": 1.98, "most_displaced_atom_of_the_slab": "Cu, by 0.06 Å", "adatom's_Bader_charge_e": -0.52, "adatom's_Hirshfeld_moment_muB": 0.0, "change_in_the_work_function_eV": 0.31, "adatom's_rough_share_of_the_motion_along_the_path": 0.95, "atoms_around_the_adatom_A": "Pt 0.00 0.00 0.00; Cu -1.28 0.00 -1.96; Cu 1.28 0.00 -1.96; Cu 0.00 -1.71 -3.18; Cu 0.00 1.72 -3.18; Cu -1.22 -3.42 -1.95; Cu 1.22 -3.42 -1.95; Cu -1.22 3.42 -1.95; Cu 1.22 3.42 -1.95; Cu -3.68 0.00 -1.98; Cu 3.68 0.00 -1.98"}, "saddle of the exchange": {"energy_over_the_lowest_site_eV": 0.167, "nearest_neighbours_A": "1 Cu at 2.43, 1 Cu at 2.44, 1 Cu at 2.45, 1 Cu at 2.51, 1 Cu at 2.66, 1 Cu at 2.73", "height_over_the_clean_slab's_outermost_atom_A": 1.05, "most_displaced_atom_of_the_slab": "Cu, by 0.81 Å", "adatom's_Bader_charge_e": -0.63, "adatom's_Hirshfeld_moment_muB": 0.0, "change_in_the_work_function_eV": 0.18, "adatom's_rough_share_of_the_motion_along_the_path": 0.27, "atoms_around_the_adatom_A": "Pt 0.00 0.00 0.00; Cu -0.76 2.08 -1.00; Cu 0.53 0.17 -2.37; Cu -0.76 -2.25 -0.63; Cu 1.68 -1.58 -1.01; Cu 1.68 1.83 -0.96; Cu -1.85 0.09 -2.01; Cu -3.13 -1.68 -0.98; Cu 2.97 0.15 -2.24; Cu -3.16 1.94 -1.01; Cu -0.71 -1.55 -3.58; Cu 0.52 -3.29 -2.34; Cu -0.71 1.91 -3.54"}, "end of the exchange": {"nearest_neighbours_A": "1 Cu at 2.48, 1 Cu at 2.49, 1 Cu at 2.50, 2 Cu at 2.52, 1 Cu at 2.53, 1 Cu at 2.56, 1 Cu at 2.66", "height_over_the_clean_slab's_outermost_atom_A": 0.15, "most_displaced_atom_of_the_slab": "Cu, by 2.53 Å, with its neighbours 1 Cu at 2.39, 1 Cu at 2.41, 1 Cu at 2.44, 1 Cu at 2.46, 1 Pt at 2.49 Å", "place": "in the place of the atom that it pushed out", "adatom's_Bader_charge_e": -0.66, "adatom's_Hirshfeld_moment_muB": 0.0, "change_in_the_work_function_eV": 0.1, "atoms_around_the_adatom_A": "Pt 0.00 0.00 0.00; Cu 2.47 -0.01 -0.10; Cu -1.35 -1.81 1.05; Cu -2.50 0.03 -0.07; Cu -1.24 1.72 -1.37; Cu 1.23 1.72 -1.37; Cu 1.23 -1.78 -1.32; Cu -1.24 -1.78 -1.36; Cu 0.00 -0.04 -2.66; Cu -0.01 3.42 -0.13; Cu -0.02 -3.54 -0.08; Cu 2.44 -0.05 -2.65; Cu -2.46 -0.04 -2.65"}, "rearranged structure": {"energy_over_the_lowest_site_eV": -0.08, "nearest_neighbours_A": "1 Cu at 2.45, 2 Cu at 2.47, 1 Cu at 2.50, 2 Cu at 2.59", "height_over_the_clean_slab's_outermost_atom_A": 0.78, "most_displaced_atom_of_the_slab": "Cu, by 1.47 Å, with its neighbours 2 Cu at 2.40, 1 Cu at 2.41, 1 Pt at 2.45, 2 Cu at 2.64 Å", "adatom's_Bader_charge_e": -0.65, "adatom's_Hirshfeld_moment_muB": 0.0, "change_in_the_work_function_eV": 0.2, "atoms_around_the_adatom_A": "Pt 0.00 0.00 0.00; Cu 0.00 -2.45 -0.02; Cu 1.21 0.58 -2.08; Cu -1.21 0.58 -2.08; Cu 0.00 2.39 -0.71; Cu 2.21 -1.17 -0.69; Cu -2.21 -1.17 -0.69; Cu 2.43 2.22 -0.74; Cu -2.43 2.22 -0.74; Cu 0.00 -1.20 -3.32; Cu 1.21 -2.95 -2.03; Cu -1.21 -2.95 -2.03; Cu 0.00 2.31 -3.34; Cu 3.64 0.49 -1.95; Cu -3.65 0.49 -1.95"}}, "clean_surface": {"work_function_eV": {"r²SCAN+rVV10": 4.35, "PBEsol": 4.4, "RPBE": 4.12}, "top_layer's_d_band_centre_from_the_Fermi_level_eV": {"r²SCAN+rVV10": {"Cu": -2.53}}}, "free_atom": {"moment_muB": {"r²SCAN+rVV10": 2.0, "PBEsol": 2.0, "RPBE": 2.0}, "has_fractional_occupations_in": ["PBEsol"]}, "notes_on_the_results": {"doubts": ["The search met a structure in which the atom has gone beneath the surface, or displaced or reacted with its atoms, and which is 0.08 eV lower in r²SCAN+rVV10. So any barriers are those of a metastable adatom, and the barrier to that structure, which wasn't calculated, may be lower."]}, "run_times": ["r²SCAN+rVV10 relaxation of a bulk metal in the DFT code (1 atoms): 8 s on 8 vCPUs (AMD EPYC).", "r²SCAN+rVV10 relaxation of a clean slab (84 atoms): 511 s on 16 vCPUs (AMD EPYC).", "search for sites and paths on the learned potential PET-MAD-S v1.6.0 (85 atoms): 299 s on 8 vCPUs (AMD EPYC).", "r²SCAN+rVV10 single points that steer the search in the DFT code, 4 runs (85 atoms): 17 to 19 s each on one H100.", "search for sites and paths on the learned potential PET-MAD-S v1.6.0, corrected to the DFT points so far, 2 runs (85 atoms): 320 to 328 s each on 8 vCPUs (AMD EPYC, Intel Xeon).", "r²SCAN+rVV10 points that settle a minimum, and its search for lower states, in the DFT code, 3 runs (85 atoms): 46 to 56 s each on one H100.", "r²SCAN+rVV10 points that settle a saddle, and its search for lower states, in the DFT code, 4 runs (85 atoms): 50 to 61 s each on one H100.", "r²SCAN+rVV10 single point of a clean slab, with the search for lower states, in the DFT code (84 atoms): 821 s on 16 vCPUs (Intel Xeon).", "r²SCAN+rVV10 states of a free atom in the DFT code (1 atoms): 323 s on 8 vCPUs (AMD EPYC).", "r²SCAN+rVV10 single points for the adatom's vibrations in the DFT code, 3 runs (85 atoms): 32 to 45 s each on one H100.", "PBEsol relaxation of a bulk metal in the DFT code (1 atoms): 7 s on 8 vCPUs (AMD EPYC).", "PBEsol relaxation of a clean slab, 2 runs (84 atoms): 38 to 407 s each on 16 vCPUs (Intel Xeon).", "PBEsol single point of a clean slab, with the search for lower states, in the DFT code (84 atoms): 238 s on 16 vCPUs (AMD EPYC).", "PBEsol states of a free atom in the DFT code (1 atoms): 16 s on 8 vCPUs (AMD EPYC).", "PBEsol points that settle a minimum, and its search for lower states, in the DFT code (85 atoms): 33 s on one H100.", "PBEsol points that settle a saddle, and its search for lower states, in the DFT code, 4 runs (85 atoms): 37 to 54 s each on one H100.", "RPBE relaxation of a bulk metal in the DFT code (1 atoms): 6 s on 8 vCPUs (AMD EPYC).", "RPBE relaxation of a clean slab, 2 runs (84 atoms): 22 to 521 s each on 16 vCPUs (AMD EPYC, Intel Xeon).", "RPBE single point of a clean slab, with the search for lower states, in the DFT code (84 atoms): 299 s on 16 vCPUs (AMD EPYC).", "RPBE states of a free atom in the DFT code (1 atoms): 24 s on 8 vCPUs (AMD EPYC).", "RPBE points that settle a minimum, and its search for lower states, in the DFT code (85 atoms): 27 s on one H100.", "RPBE points that settle a saddle, and its search for lower states, in the DFT code, 4 runs (85 atoms): 32 to 42 s each on one H100."]}